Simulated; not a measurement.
{"formula": "Li4CrTaO6", "space_group": "C2", "property": "magnetic ground state among collinear orders", "method": {"name": "r²SCAN+U (U = 1 eV on Cr)", "program": "dft", "known_error": "On oxides and halides with a U in our tests, it told rightly whether a magnet has a net moment or is an antiferromagnet in 158 of 184, missed measured ordered moments by 0.3 μB on average, and gave an order to 10 of 11 that really have none. Its competing phases and elements may have used any of our builds. Put on one zero, their energies agreed within 0.13 meV per atom in nine of ten, but about one magnetic run in fifty ended in another state."}, "notes": ["The moments are spins alone, and a site's is that within a sphere whose radius is about 0.4 of its atom's shortest bond.", "The values with spin–orbit coupling rest on a further run, with no atom moved and the spins started along c. All the others leave it out.", "In our tests on oxides, the gap in r²SCAN with a U missed measured ones by 0.5 eV on average, and was about as often too wide as too narrow."], "caution": "Some of these results are doubtful; see the notes after them.", "structure": {"cell": {"a": 5.108, "b": 8.842, "c": 5.108, "beta": 109.46}, "sites": [["Li", "2a", 0, 0, 0], ["Li", "2a", 0, 0.3168, 0], ["Li", "2a", 0, 0.6754, 0], ["Li", "2b", 0, 0.1611, 0.5], ["Cr", "2b", 0, 0.8292, 0.5], ["Ta", "2b", 0, 0.4951, 0.5], ["O", "4c", 0.2249, 0.6612, 0.7339], ["O", "4c", 0.2465, 0.4861, 0.2709], ["O", "4c", 0.2481, 0.8386, 0.2691]], "relaxed_in": "r²SCAN+U (U = 1 eV on Cr)", "starting_structure": "a calculated one from the Open Quantum Materials Database"}, "values": {"magnetic_order": "antiferromagnetic", "kind_of_order_is_decided_in_this_method": false, "net_moment_μB_per_formula_unit": 0.0, "site_moments_μB": {"Cr": [2.42, -2.42]}, "with_spin_orbit": {"sizes_of_spin_moments_μB": {"Cr": 2.42}}, "without_it_on_the_same_k_points": {"sizes_of_spin_moments_μB": {"Cr": 2.42}}, "list_of_orders": [{"order": "the ground state's order (spins opposed in 1/4 of the Cr–Cr pairs at 5.11 Å and all at 5.90 Å)", "energy_meV_per_magnetic_atom": -0.4}, {"order": "parallel spins", "energy_meV_per_magnetic_atom": 0}, {"order": "spins opposed in half of the Cr–Cr pairs at 5.11 Å and all at 5.90 Å", "energy_meV_per_magnetic_atom": 0.6}, {"order": "spins opposed in 3/4 of the Cr–Cr pairs at 5.11 Å and all at 5.90 Å", "energy_meV_per_magnetic_atom": 0.7}]}, "ground_state": {"method": "r²SCAN+U", "program": "dft", "energy_above_hull_meV_per_atom": 11}, "notes_on_the_results": {"notes": ["By their coarse meshes of k-points, the list's energies can be several meV off.", "The magnetic order is undecided, since the lowest states are too close to rank with confidence. One of them has a net moment of 3.0 μB per formula unit, and the values are for another. Spins are opposed in 1/4 of the Cr–Cr pairs at 5.11 Å and in all at 5.90 Å. The spins form alternating (001) layers, 4.8 Å apart.", "This is the lowest state found from seven collinear starts. The list's distances and energies, per Cr, are from rougher runs with fewer k-points, on the structure relaxed from parallel spins. With the full k-points, and relaxed only where that promised a gain, this state lies 0.4 meV per Cr below parallel spins. Relaxing this order promised next to no gain, so its structure is the one to which the parallel start relaxed. The gap depends on the order: in r²SCAN+U and on the same k-points, another state, with a net moment of 3.0 μB per formula unit, has a gap that is 0.24 eV narrower. In the rougher runs, an opposed order at +0.7 meV per Cr has a gap in r²SCAN+U that is 0.32 eV wider than parallel spins'. The list leaves out further states, from +0.9 up."]}}